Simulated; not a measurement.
{"material": "amorphous Al₃O₃N", "defect": "interstitial H", "method": "These results are calculated by density functional theory, in the hybrid HSE06 unless a key names another functional. The film is modelled by 6 periodic cells, with no surface, which were chosen from 12 for a low energy and a wide gap. First the learned potential PET-MAD-S 1.6 quenched them from the melt at about 60 K/ps, with springs to keep hot anions from pairing. r²SCAN then aged each by keeping whichever of over 100 local disturbances lowered it, and r²SCAN+rVV10 relaxed it to zero stress. Plain r²SCAN then relaxed its atoms once more. Each site is a random hollow of a cell. The film only relaxes about the defect, and isn't melted or annealed with it, so an impurity that was there during growth may be bonded otherwise. The search can move the defect by a bond or more, and to another place at each charge. Our plane-wave PAW DFT code relaxed each charge at fixed volume and spin, first in r²SCAN (500 eV) from distorted starts and from the neighbouring charges' structures, and then in HSE06 (450 eV) from the best of those, at the k-point (¼, ¼, ¼), with Γ too for the band edges. Spin–orbit coupling and zero-point motion are left out. Charged cells have Kumagai and Oba's correction, and vertical levels that of Gake et al., both in our own code, with the film's dielectric constants from perturbation theory in r²SCAN, at Γ in one to three of its cells.", "known_error": "In our tests, mostly on vacancies, H and main-group guests in oxides and nitrides, a site's thermodynamic level in HSE06 moved by 0.05 eV in VASP at the same structures (root mean square), by 0.2 in a cell four times as large, and by 0.2 with 60% more starts, which moved a mean of six sites by 0.1. Most hardly moved, and a few by 1 eV or more. Those starts moved HSE06's vertical levels by 0.4 eV, and formation energies in both HSE06 and r²SCAN by 0.2, apart from two sites in Si₃N₄. Where we compared them, HSE06's gaps of such cells lay from about 1.5 eV under measured ones (SiO₂ and AlN) to about 1 over (Nb₂O₅), so whether a level near an edge is in a real film's gap isn't settled.", "check_against_measurements": "We found no measured level of an identified defect in an amorphous nitride. In HSE06, eleven vertical levels in amorphous oxides were 0.9 eV from measured absorption, photoemission and detrapping energies (root mean square), which misses our bar of 0.6, though an absorption also has the attraction that these leave out. The error in a change was 1.2 eV, against 2.1 for predicting none. HSE06's thermodynamic levels in two silicate glasses failed against redox potentials in melts: under 80% of pairs were in order, and changes were worse than predicting none. A melt compensates each charge and these cells don't, and the errors follow the defect's charge, by about 1 eV for each unit.", "definitions": "A level is the Fermi level at which two relaxed charges are equal in energy, whatever barrier lies between them. A vertical level keeps the atoms of its first charge, and has no attraction between electron and hole. Each method's edges are its own highest filled and lowest empty levels of the same cell with nothing added. They can be tail states, and they and the film's own traps can lie on the miscoordinated atoms that a fast quench leaves. U is the level at which a charge gains an electron less that at which it loses one. It is given only at sites where every carrier is on or beside the defect, so its mean needn't be the difference of the mean levels. A carrier counts as spread if under about half of it lies in a sphere of 15 atoms' volume. So small a cell can't hold a shallow, hydrogen-like state. A state with no unpaired electron is spin-restricted. Each method has its own state of each charge, which is the lowest that it found, except that one with a spread carrier has to be 0.7 eV lower to count, and one with a carrier trapped elsewhere 0.5 eV. Charges that weren't tried can be lower, as the film itself can trap further carriers. A bond is any contact within 0.45 Å of the covalent radii's sum that no third atom bridges at over 80°. Formation energies have the Fermi level at the method's own valence edge, and exchange atoms with H₂ molecules. They leave out what the glass itself gained, where undoing the defect shows a gain.", "charges_tried": ["+1", "0", "−1"], "sites": 6, "levels": [{"charges": "+1/0", "above_valence_edge_in_hse06_ev": {"mean": 4.44, "standard_deviation": 0.46, "sites": 6}, "below_conduction_edge_in_hse06_ev": {"mean": 0.13, "standard_deviation": 0.45, "sites": 6}, "above_valence_edge_by_site_in_hse06_ev": [3.8, 5.11, 4.59, 4.31, 4.7, 4.11], "above_valence_edge_where_all_carriers_are_on_or_beside_the_defect_in_hse06_ev": {"mean": 4.6, "standard_deviation": 0.5, "sites": 3}, "above_valence_edge_in_r2scan_ev": {"mean": 3.74, "standard_deviation": 0.45, "sites": 6}, "notes_on_hse06": ["At 3 of the 6 sites a carrier lies mainly on the film's atoms beyond the defect's first neighbours at charge 0, in a trap that the film has anyway or that the defect made.", "At 3 of the 6 sites it lies above the conduction edge, so charge 0 is at best metastable."]}, {"charges": "0/−1", "above_valence_edge_in_hse06_ev": {"mean": 1.94, "standard_deviation": 0.74, "sites": 6}, "below_conduction_edge_in_hse06_ev": {"mean": 2.63, "standard_deviation": 0.49, "sites": 6}, "above_valence_edge_by_site_in_hse06_ev": [2.31, 1.66, 2.71, 2.09, 2.28, 0.6], "above_valence_edge_where_all_carriers_are_on_or_beside_the_defect_in_hse06_ev": {"mean": 1.66, "standard_deviation": 1.06, "sites": 3}, "above_valence_edge_in_r2scan_ev": {"mean": 1.17, "standard_deviation": 0.67, "sites": 6}, "notes_on_hse06": ["At 3 of the 6 sites a carrier lies mainly on the film's atoms beyond the defect's first neighbours at charge 0, in a trap that the film has anyway or that the defect made."]}, {"charges": "+1/−1", "above_valence_edge_in_hse06_ev": {"mean": 3.19, "standard_deviation": 0.46, "sites": 6}, "below_conduction_edge_in_hse06_ev": {"mean": 1.38, "standard_deviation": 0.22, "sites": 6}, "above_valence_edge_by_site_in_hse06_ev": [3.06, 3.38, 3.65, 3.2, 3.49, 2.36], "above_valence_edge_in_r2scan_ev": {"mean": 2.46, "standard_deviation": 0.45, "sites": 6}}], "vertical_levels": [{"from_charge": "0", "to_charge": "+1", "above_valence_edge_in_hse06_ev": {"mean": 1.25, "standard_deviation": 1.3, "sites": 2}, "below_conduction_edge_in_hse06_ev": {"mean": 3.58, "standard_deviation": 1.21, "sites": 2}, "above_valence_edge_by_site_in_hse06_ev": [null, 0.33, 2.17, null, null, null], "notes_on_hse06": ["At 4 of the 6 sites there is no value, as a carrier lay away from the defect, the orbital nearest the gap wasn't the defect's, the changed state wasn't found on it, or a calculation failed. The mean leaves such sites out."]}, {"from_charge": "0", "to_charge": "−1", "above_valence_edge_in_hse06_ev": {"mean": 4.3, "standard_deviation": 1.23, "sites": 3}, "below_conduction_edge_in_hse06_ev": {"mean": 0.25, "standard_deviation": 0.76, "sites": 3}, "above_valence_edge_by_site_in_hse06_ev": [null, 4.48, 5.43, null, null, 2.98], "notes_on_hse06": ["At 3 of the 6 sites there is no value, as a carrier lay away from the defect, the orbital nearest the gap wasn't the defect's, the changed state wasn't found on it, or a calculation failed. The mean leaves such sites out.", "At 1 of the 6 sites it lies within the conduction band."]}, {"from_charge": "−1", "to_charge": "0", "above_valence_edge_in_hse06_ev": {"mean": 0.26, "standard_deviation": 0.46, "sites": 4}, "below_conduction_edge_in_hse06_ev": {"mean": 4.43, "standard_deviation": 0.36, "sites": 4}, "above_valence_edge_by_site_in_hse06_ev": [null, -0.02, 0.95, 0.05, 0.07, null], "notes_on_hse06": ["At 2 of the 6 sites there is no value, as a carrier lay away from the defect, the orbital nearest the gap wasn't the defect's, the changed state wasn't found on it, or a calculation failed. The mean leaves such sites out.", "At 1 of the 6 sites it lies within the valence band."]}], "u_by_charge_in_hse06_ev": {"0": {"mean": -2.95, "standard_deviation": 0.93, "sites": 3}}, "states_in_hse06": [{"charge": "+1", "sites_by_where_its_carriers_lie": {"on or beside the defect": 6}, "sites_where_it_is_the_lowest_of_the_charges_tried_somewhere_in_the_gap": 6, "sites_by_unpaired_electrons": {"0": 6}, "bonds_of_the_added_H": {"O": {"mean_number": 0.5, "mean_length_angstrom": 0.98}, "N": {"mean_number": 0.5, "mean_length_angstrom": 1.02}}, "formation_energy_in_hse06_ev": {"mean": -2.43, "standard_deviation": 0.55, "sites": 6}, "formation_energy_in_r2scan_ev": {"mean": -1.68, "standard_deviation": 0.55, "sites": 6}}, {"charge": "0", "sites_by_where_its_carriers_lie": {"some trapped elsewhere in the film": 3, "on or beside the defect": 3}, "sites_where_it_is_the_lowest_of_the_charges_tried_somewhere_in_the_gap": 0, "sites_by_unpaired_electrons": {"1": 6}, "sites_by_element_with_most_spin": {"Al": 4, "H": 2}, "the_guests_spin_and_bonds_are_of": "the 3 of these sites with no carrier elsewhere", "spin_on_the_added_H_where_the_state_has_unpaired_electrons": {"mean": 0.47, "standard_deviation": 0.2, "sites": 3}, "bonds_of_the_added_H": {"N": {"mean_number": 0.3, "mean_length_angstrom": 1.06}}, "formation_energy_in_hse06_ev": {"mean": 2.01, "standard_deviation": 0.42, "sites": 6}, "formation_energy_in_r2scan_ev": {"mean": 2.05, "standard_deviation": 0.39, "sites": 6}}, {"charge": "−1", "sites_where_it_is_the_lowest_of_the_charges_tried_somewhere_in_the_gap": 6, "sites_by_unpaired_electrons": {"0": 6}, "bonds_of_the_added_H": {"Al": {"mean_number": 1.8, "mean_length_angstrom": 1.78}}, "formation_energy_in_hse06_ev": {"mean": 3.95, "standard_deviation": 0.38, "sites": 6}, "formation_energy_in_r2scan_ev": {"mean": 3.23, "standard_deviation": 0.37, "sites": 6}}], "film": {"cells": 6, "atoms_in_a_cell": {"Al": 48, "N": 16, "O": 48}, "atoms_of_all_its_cells_by_number_of_bonds_in_r2scan": {"Al": {"4": 186, "5": 93, "6": 9}, "N": {"3": 4, "4": 92}, "O": {"2": 8, "3": 255, "4": 25}}, "density_in_r2scan_rvv10_g_per_cm3": 3.16, "static_dielectric_constant_in_r2scan": 9.03, "electronic_dielectric_constant_in_r2scan": 3.19, "gap_in_hse06_ev": 4.57, "gap_in_r2scan_ev": 3.68, "cells_found_to_trap_one_hole_stably_with_nothing_added_in_hse06": "6 of 6", "level_of_that_hole_above_valence_edge_in_hse06_ev": {"mean": 0.97, "standard_deviation": 0.38, "sites": 6}, "cells_found_to_trap_one_electron_stably_with_nothing_added_in_hse06": "0 of 6"}, "run_times": ["a batch of r²SCAN relaxations in our DFT code, 98 runs (112 to 113 atoms): 11 to 766 s each on 16 vCPUs (AMD EPYC, Intel Xeon).", "a batch of r²SCAN single points in our DFT code, 6 runs (112 atoms): 9 to 14 s each on 16 vCPUs (AMD EPYC).", "a batch of HSE06 relaxations in our DFT code, 33 runs (2 to 113 atoms): 13 to 573 s each on 16 vCPUs (AMD EPYC, Intel Xeon).", "a batch of HSE06 single points in our DFT code, 12 runs (112 to 113 atoms): 21 to 283 s each on 16 vCPUs (AMD EPYC)."]}